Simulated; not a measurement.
{"formula": "SrCaNF", "space_group": "R3m", "property": "point defect", "of": {"defect": "Sr vacancy"}, "method": {"name": "HSE06 supercell at one k-point, with the atoms held where r²SCAN left them after a search in PBEsol, and corrected for its size", "program": "VASP 6.6.1, with our DFT code for the band gap and the permittivities, and pydefect 0.10.1 for the correction", "known_error": "This sort of defect wasn't checked systematically, but donors' levels deeper than 0.1 eV were 0.3 eV from measured ones on average, and anion vacancies' 0.5 eV; it binds localised holes less deeply than our study in r²SCAN, by up to 2 eV in the widest gaps."}, "notes": ["Charges from +4 to −2 were calculated, in a supercell of 48 atoms whose images lie 9.6 Å apart. There, at one mean-value k-point, away from Γ, VASP relaxed 36 defect structures with PBEsol, and then, with r²SCAN, the best at each charge that the defect held. A relaxation stops, often at its first step in the second functional, once it is predicted to gain under 4 meV more in the first or 8 meV in the second, and that gain is counted. One that runs out of steps may have up to 50 meV left. The size correction (after Kumagai and Oba) uses a static permittivity of 12 to 22 by axis.", "VASP then ran HSE06 on six of the defect's structures and on the perfect cell, with the atoms held. Those are the states that were stable in r²SCAN or might become so, and the hybrid hasn't tested any other charge. The valence-band top is the perfect cell's highest level, moved by r²SCAN's step from its k-point to the true top, and the gap of 2.9 eV is HSE06's by our DFT code.", "At a charge of 0 or above, the vacancy's holes can bond the anions around it in many ways. So further starting structures brought those anions together, or moved one towards the empty site. The most promising new structures, if any, were also relaxed in r²SCAN, and count where it finds them clearly lower. A still lower one isn't ruled out.", "Only the nearest neighbours are listed, so longer bonds may be left out.", "The remaining notes are on the crystal's structure and ground state.", "The gap in r²SCAN is typically 20 to 30% too narrow, by our tests."], "caution": "Some of these results are doubtful; see the notes after them.", "values": {"host_band_gap_eV": 2.85, "stable_charges": null, "transition_levels": [{"charges": "+4/+3", "above_valence_band_eV": 0.86, "below_conduction_band_eV": 1.99}, {"charges": "+3/+1", "above_valence_band_eV": null, "below_conduction_band_eV": null}, {"charges": "+1/-2", "above_valence_band_eV": 1.23, "below_conduction_band_eV": 1.62}]}, "structure": {"cell": {"a": 3.644, "c": 17.791}, "sites": [["Sr", "3a", 0, 0, 0], ["Ca", "3a", 0, 0, 0.4805], ["N", "3a", 0, 0, 0.7462], ["F", "3a", 0, 0, 0.2378]], "relaxed_in": "r²SCAN", "starting_structure": "a calculated one from the Open Quantum Materials Database"}, "ground_state": {"method": "r²SCAN", "program": "our DFT code", "energy_above_hull_meV_per_atom": 21, "magnetic_order": "none"}, "notes_on_the_results": {"notes": ["As the Fermi level rises through the gap, the defect's charge seems to go from +4 to +3, then +1, then −2. (+4/+3) lies 0.86 eV above the valence-band top and 1.99 eV below the conduction-band bottom. (+3/+1) isn't settled: at a charge of +2, a further electron may well be held like the one before it, but this method can't show by how much. Whatever that state's energy, the charges +3 and +1 cross 1.02 eV above the valence-band top and 1.83 eV below the conduction-band bottom. The charge of +1 may not be stable at all, since the state at a charge of +2 may lie lower. (+1/−2) lies 1.23 eV above the valence-band top and 1.62 eV below the conduction-band bottom. It takes more than one electron at once (negative U), and there the charge 0 lies 0.71 eV higher and −1 lies 0.17 eV higher.", "Counting from the valence-band top, the study from r²SCAN's energies, in the same gap, has (+4/+3) at 0.85 eV; (+3/+1) unsettled at 0.90 eV; (+1/−1) at 1.15 eV; (−1/−2) at 1.18 eV. That study's energy at a charge of −1 isn't plain r²SCAN's, whose self-interaction tends to spread a carrier. The trapped hole's energy is taken from its orbital, as calculated in the same structure without that carrier.", "At a charge of −2, its 3 nearest N (at first 2.54 Å away) move about 0.25 Å outwards, and its 3 nearest F (at first 2.70 Å away) move about 0.25 Å outwards. At a charge of +1, with one unpaired electron and 79% of the atoms' spin on two N, one N atom nearby moves 3.0 Å, into the empty site, and then has 1 N at 1.28 Å. At a charge of +3, with one unpaired electron and 72% of the atoms' spin on three Ca, two Sr and one N, one N atom nearby moves 2.4 Å, into the empty site, and then has 2 N at 1.33 Å. At a charge of +4, one N atom nearby moves 2.2 Å, and then has 2 N at 1.32 Å.", "With self-interaction taken out, the study in r²SCAN traps a hole 1.18 eV from the valence-band top, at a charge of −1. Methods can differ by half an eV or more on such a carrier, even on one structure.", "HSE06 often makes so wide a gap too narrow, by a few tenths of an eV or, in the widest, by over 2 eV, so levels may lie further from one edge or both than is given, and one just inside the true gap may be missed."]}, "run_times": {"this_property": ["Our DFT code, r²SCAN single point (4 atoms, 196 k-points): 6 s on 4 vCPUs (Intel Xeon).", "Our DFT code, HSE06 single point with band energies (4 atoms, 196 k-points, bands at 2 k-points): 16 s on 16 vCPUs (AMD EPYC).", "Our DFT code, r²SCAN single point with band energies (4 atoms, 256 k-points, bands at 4 k-points): 6 s on 4 vCPUs (Intel Xeon).", "Our DFT code, r²SCAN DFPT Γ-point phonons, permittivity and Born charges with their ground state (4 atoms, 242 k-points, further k-points of its own for the field's response): 27 s on 4 vCPUs (Intel Xeon).", "pydefect, finite-size charge corrections, 51 runs: 1 to 3 s each on 4 vCPUs, summing to 1.9 min.", "Its runs, timed or not, include those on the perfect crystal, and the semilocal search for the defect's structures."]}}